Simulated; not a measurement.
{"formula": "NaW2O5(AsO4)", "space_group": "P2_12_12_1", "property": "point defect", "of": {"defect": "Mg on Na's site"}, "method": {"name": "HSE06 supercell at one k-point, with the atoms held where r²SCAN left them after a search in PBEsol, and corrected for its size", "program": "VASP 6.6.1, with our DFT code for the band gap and the permittivities, and pydefect 0.10.1 for the correction"}, "notes": ["Charges from +1 to −1 were calculated, in a supercell of 104 atoms whose images lie 9.8 Å apart. There, at one mean-value k-point, away from Γ, VASP relaxed ten defect structures with PBEsol, and then, with r²SCAN, the best at each charge that the defect held. A relaxation stops, often at its first step in the second functional, once it is predicted to gain under 4 meV more in the first or 8 meV in the second, and that gain is counted. One that runs out of steps may have up to 50 meV left. The size correction (after Kumagai and Oba) uses a static permittivity of 14 to 114 by axis.", "Only the nearest neighbours are listed, so longer bonds may be left out.", "In such a compound of W, HSE06's gap may be too wide as well as too narrow, and the levels' depths err with it.", "The remaining notes are on the crystal's structure and ground state.", "The gap in r²SCAN is typically 20 to 30% too narrow, by our tests."], "caution": "Some of these results are doubtful; see the notes after them.", "structure": {"cell": {"a": 4.91, "b": 8.693, "c": 16.613}, "sites": [["Na", "4a", 0.18, 0.0179, 0.3908], ["W", "4a", 0.1116, 0.1091, 0.6547], ["W", "4a", 0.1389, 0.6178, 0.4567], ["As", "4a", 0.1308, 0.2292, 0.2293], ["O", "4a", 0.0131, 0.2709, 0.1381], ["O", "4a", 0.048, 0.7514, 0.8991], ["O", "4a", 0.1048, 0.649, 0.7457], ["O", "4a", 0.1048, 0.7521, 0.1965], ["O", "4a", 0.1295, 0.4466, 0.8708], ["O", "4a", 0.1356, 0.9726, 0.0822], ["O", "4a", 0.1542, 0.2028, 0.9781], ["O", "4a", 0.2195, 0.4987, 0.0285], ["O", "4a", 0.2206, 0.0453, 0.2437]], "relaxed_in": "r²SCAN", "starting_structure": "a calculated one from the Materials Project"}, "values": {"host_band_gap_eV": 3.22, "stable_charges": [1, 0], "further_charges_may_be_stable": true, "transition_levels": [{"charges": "+1/0", "above_valence_band_eV": null, "below_conduction_band_eV": null}]}, "ground_state": {"method": "r²SCAN", "program": "our DFT code", "energy_above_hull_meV_per_atom": 0, "magnetic_order": "none"}, "notes_on_the_results": {"notes": ["VASP then ran HSE06 on three of the defect's structures and on the perfect cell, with the atoms held. Those are the states that were stable in r²SCAN or might become so, and the hybrid hasn't tested any other charge. The valence-band top is the perfect cell's highest level, moved by r²SCAN's step from its k-point to the true top, and the gap of 3.2 eV is HSE06's by our DFT code. These values leave out spin–orbit coupling, which narrows the ground state's gap by 0.02 eV.", "As the Fermi level rises through the gap, the defect's charge goes from +1 to 0. (+1/0) isn't settled: at a charge of 0, the study in r²SCAN, with self-interaction taken out, traps its electron, and the hybrid binds it less than that study does, and by under 0.6 eV if at all, on a structure from that study. It isn't known whether the defect can turn negative.", "Counting from the valence-band top, the study from r²SCAN's energies, in the same gap, has (+1/0) at 2.90 eV. That study's energy at a charge of 0 isn't plain r²SCAN's, whose self-interaction tends to spread a carrier. The trapped electron's energy is taken from its orbital, as calculated in the same structure without that carrier. Not all of that study's levels are settled.", "At a charge of +1, it has 6 O at 2.08 to 2.65 Å, where Na had 6 O at 2.38 to 2.86 Å, and lies 0.3 Å off the site.", "With self-interaction taken out, the study in r²SCAN traps an electron 0.32 eV from the conduction-band bottom, at a charge of 0. Methods can differ by half an eV or more on such a carrier, even on one structure.", "At a charge of −1 the extra electrons spread widely from each of the search's usual starting structures that settled in PBEsol, whose conduction band lies too low. So four distorted starting structures were relaxed again at a k-point where that band lies 0.38 eV higher. None gave a settled structure with those electrons localised in the gap. A DX centre isn't ruled out.", "These further numbers aren't settled. A state at a charge of 0 isn't counted, since a carrier is bound less than in r²SCAN with its self-interaction taken out. If it is counted, then by HSE06's own states, at +1 and 0, (+1/0) lies 0.25 eV below the conduction-band bottom. The energy of so spread an electron depends on the cell. At its one k-point, the perfect crystal's lowest empty level lies 0.00 eV above the conduction-band bottom, and the electron gains up to 0.09 eV by exchange with itself.", "No starting structure put a second electron into the first one's distortion, so a state with two may lie lower than any here, which would deepen its level or add one."], "on_the_method": {"known_error": "Twenty donors' levels were 0.13 eV from measured ones on average, but the eight deeper than 0.1 eV were 0.3 off and the worst 1.2."}}, "run_times": {"this_property": ["Our DFT code, r²SCAN single point (52 atoms, 12 k-points): 44 s on 4 vCPUs (AMD EPYC).", "Our DFT code, HSE06 single point (52 atoms, 18 k-points): 5.4 min on 32 vCPUs (AMD EPYC).", "Our DFT code, r²SCAN single point with band energies (52 atoms, 30 k-points, bands at 4 k-points): 25 s on 16 vCPUs (AMD EPYC).", "Our DFT code, r²SCAN DFPT Γ-point phonons, permittivity and Born charges with their ground state (52 atoms, 30 k-points, further k-points of its own for the field's response): 9.4 min on 16 vCPUs (AMD EPYC).", "pydefect, finite-size charge corrections, 15 runs: 2 to 4 s each on 4 vCPUs, summing to 39 s.", "Its runs, timed or not, include those on the perfect crystal, and the semilocal search for the defect's structures."]}}